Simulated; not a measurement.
{"formula": "WFe3", "space_group": "P4/mmm", "property": "band gap", "method": {"name": "HSE06, without phonons or spin–orbit coupling", "program": "dft", "known_error": "In our tests HSE06 closed several narrow gaps, of up to 0.3 eV, and an optical one of 0.75 eV. A zero can also be false where the real crystal has a lower symmetry."}, "notes": ["The remaining notes are on the crystal's structure and ground state.", "r²SCAN puts the magnetic metals Cr, Fe and Co too low in energy beside many of their compounds, so one that has been made can seem unstable, most of all where that element is among its competing phases.", "r²SCAN can give a metal moments that are too large, or that the real one lacks, and can choose the wrong order."], "values": {"band_gap_eV": 0.0}, "structure": {"cell": {"a": 2.913, "c": 5.921}, "sites": [["W", "1a", 0, 0, 0], ["Fe", "1b", 0, 0, 0.5], ["Fe", "2h", 0.5, 0.5, 0.2655]], "relaxed_in": "r²SCAN", "starting_structure": "a calculated one from the Alexandria database"}, "ground_state": {"method": "r²SCAN", "program": "dft", "energy_above_hull_meV_per_atom": 103, "band_gap_eV": 0.0, "band_gap_with_spin_orbit_eV": 0.0, "magnetic_order": "ferromagnetic"}, "notes_on_the_results": {"notes": ["Neither spin has a gap at the Fermi level in HSE06."]}, "run_times": {"this_property": ["HSE06 single point with band energies (4 atoms, 405 k-points, bands at 15 k-points, spin-polarised): 36 s on 16 vCPUs (Intel Xeon).", "HSE06 single point (4 atoms, 405 k-points, spin-polarised): 17 s on 16 vCPUs (Intel Xeon).", "Together these used 14 vCPU-minutes."]}}